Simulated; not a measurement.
{"formula": "ScMo3Fe8", "space_group": "P3m1", "property": "magnetic moments under pressure", "method": {"name": "r²SCAN, from cells of slightly less and more volume with the shape and atoms relaxed, at 0 K", "program": "dft", "known_error": "In our tests of r²SCAN on three strongly magnetic metals, the net moment's fall with pressure was within 12% of the measured one in two of them, but three times too small in YFe₂, and in 29 crystals whose d ln m/d ln V was 1 or more, another meta-GGA found no magnetic order in half, and typically differed by a factor of two in the rest."}, "notes": ["The remaining notes are on the crystal's structure and ground state.", "r²SCAN puts the magnetic metals Cr, Fe and Co too low in energy beside many of their compounds, so one that has been made can seem unstable, most of all where that element is among its competing phases.", "r²SCAN can give a metal moments that are too large, or that the real one lacks, and can choose the wrong order."], "values": {"log_moment_slope_with_log_volume": 1.04, "hydrostatic_bulk_modulus_GPa": 172}, "structure": {"cell": {"a": 4.843, "c": 7.887}, "sites": [["Sc", "1a", 0, 0, 0], ["Mo", "1a", 0, 0, 0.3899], ["Mo", "1b", "1/3", "2/3", 0.4971], ["Mo", "1b", "1/3", "2/3", 0.8647], ["Fe", "1c", "2/3", "1/3", 0.4357], ["Fe", "1c", "2/3", "1/3", 0.9355], ["Fe", "3d", 0.4977, 0.5023, 0.1883], ["Fe", "3d", 0.8358, 0.1642, 0.685]], "relaxed_in": "r²SCAN", "starting_structure": "a calculated one from the Alexandria database"}, "ground_state": {"method": "r²SCAN", "program": "dft", "energy_above_hull_meV_per_atom": 138, "magnetic_order": "ferromagnetic"}, "notes_on_the_results": {"notes": ["With 2% less and more volume (steps of 0.02 in ln V), and the shape and atoms relaxed, in the same magnetic order, the pressure changes by +3.62 and −3.27 GPa, which is a bulk modulus of 172 GPa. Each 1% of volume changes a by 0.33% and c by 0.34%.", "The integral of the spin density's size, which is 2.01 μB per atom, changes by −2.13% when squeezed and by +2.05% when stretched, so d ln m/d ln V is 1.04. The net moment changes by −0.288 and +0.318 μB per formula unit."]}, "run_times": {"this_property": ["r²SCAN relaxation in a fixed cell, 5 runs (12 atoms, 700 k-points, spin-polarised): from 60 s (2 steps) to 80 s (3 steps) on 16 vCPUs (Intel Xeon), summing to 5.6 min."]}}